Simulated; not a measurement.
{"material": "amorphous SiO₂/largely crystalline HfO₂ with an oxide layer of Ge, at 3.6×10¹⁴ cations/cm²", "family": "thinner and thicker dipole layers between amorphous silica and largely crystalline hafnia", "design": {"dopant": "Ge", "codopant": null, "share": 50, "cations": 4}, "added_cations_1e14_per_cm2": {"Ge": 3.63}, "method": "Learned potentials made this structure. NEP89 quenched the two films, and PET-MAD relaxed them, and then, with every mass set to 25 u, melted the middle of the stack at 5000 K, held it at 3200 K for 4.5 ps, cooled it to 1400 K in 9 ps and then to 100 K, and relaxed it. r²SCAN at 500 eV (PAW, Γ point, dipole correction) then relaxed it for up to 12 steps, towards 0.12 eV/Å. Atoms tagged 0 stayed where the potentials put them, and those tagged 2 moved as one body. The undoped stacks' and crystalline oxides' values were calculated beforehand in the DFT code, with the same PAW files. A threshold shift is the vacuum step of a blank, which is the same stack with a layer of HfO₂, less this stack's. The blank's layer has as many cations as this one. What HSE06 adds to the blank is taken from a blank with eight. No cell was tested for whether bonds still join the silica to the hafnia.", "check_against_measurements": "At this dose the method failed its check. With La, Al and Y, mean shifts from the blank were 0.165 V off, where predicting no shift gives 0.166, though the three came out in the measured order. From the stack with no layer, which wasn't the check's zero, they were 0.05 V off. The measured values were interpolated or scaled from other doses, and the other elements and quantities are unchecked at this one. No measured shift was compared for Ge.", "limits": "There is no silicon channel, gate metal or fixed charge, and the layer was put at the interface by hand. The potentials have no explicit long-range electrostatics. PET-MAD's energies favour large dipoles more than r²SCAN's do, so it probably exaggerates differences between layers. The slab's free faces can set its gap. The melt's height is fixed by an assumed volume for each oxide, which the added thickness mostly repeats.", "note": "This is one small glass. Its step scatters from glass to glass by 0.6 to 1.2 V, depending on the layer, so only the mean of many is a prediction. A state's shares are as the DFT code divides it among the atoms, and another division would give other shares.", "zero_of_the_shifts": "The blank only adds HfO₂ to HfO₂, which should shift nothing, yet its vacuum step lies 0.21 ± 0.05 V from that of the stack with no layer, for an unknown cause. So the zero of these shifts is unsure by about that much, and those from the blank were mostly more negative than the measured ones.", "threshold_shift_of_all_cells_V": {"mean": 0.013, "standard_error": 0.075, "cells": 125, "mean_from_the_stack_with_no_layer": 0.232}, "r2SCAN": {"vacuum_step_hafnia_less_silica_eV": -1.421, "slab_gap_eV": 3.909, "highest_filled_state_shares": {"O": 0.96, "Si": 0.0, "Hf": 0.04, "Ge": 0.0}, "lowest_empty_state_shares": {"O": 0.55, "Si": 0.02, "Hf": 0.26, "Ge": 0.16}, "threshold_shift_V": -0.042, "largest_force_left_eV_per_angstrom": 0.216, "dopants": {"Ge": {"effective_coordination_number": 4.35, "oxygen_bond_angstrom": 1.799, "share_of_its_oxygens_on_Si": 0.24, "share_of_its_oxygens_on_Hf": 0.82}}, "Si_O_Si_bridges": 43, "oxygens_on_one_Si": 10, "O_O_bonds": 0}, "structure_from_the_learned_potentials": {"cell_angstrom": [10.5, 10.5, 28.0], "elements": "O Si O Si O O Si Si O Si O Si O O O O Si O O O O Si Si O O O Si O O O O O Si O O O O Si O O O O Si O O Si Si Si O O O Si O O Si O O O O O O Si Si O O O O O Si Si Si Si O O O O O Hf O Hf O Hf O O O O Hf O O O Hf O O O Hf Hf O O O O O Hf O O O Hf O O O O O Hf Hf Hf Hf Hf Hf O O Hf O O O O Hf Hf O Hf O O Hf O Hf O O O O Hf Hf Hf O O O O Ge Ge Ge O O O O O O O O Ge", "tags": "110001111000001110101000011001101010100010010100000011001001111111111100121211121111221212211211111221221222122112122122212212122222111122121211111111111111", "positions_angstrom": [[2.057, 7.44, 10.727], [6.603, 3.756, 10.761], [5.775, 4.204, 5.681], [0.482, 7.724, 6.324], [7.397, 4.171, 7.691], [2.622, 3.617, 10.078], [7.054, 0.378, 11.569], [0.461, 9.643, 12.199], [5.022, 3.54, 10.875], [7.151, 4.893, 6.244], [1.87, 5.605, 8.56], [2.647, 4.184, 8.57], [4.549, 8.046, 6.582], [10.038, 4.964, 7.556], [7.033, 2.552, 9.767], [7.142, 5.02, 9.903], [6.495, 6.469, 9.923], [0.224, 9.252, 5.78], [7.608, 7.644, 9.804], [6.677, 8.81, 7.695], [5.557, 0.9, 11.782], [1.114, 0.074, 6.233], [10.056, 5.0, 5.925], [2.691, 8.866, 8.486], [0.391, 0.531, 7.601], [10.07, 0.452, 12.234], [3.523, 3.252, 11.374], [0.072, 7.45, 7.9], [1.223, 1.496, 5.452], [10.317, 6.102, 10.118], [10.327, 8.177, 11.908], [8.544, 4.627, 5.42], [2.545, 8.912, 10.134], [0.797, 4.043, 5.444], [3.213, 1.668, 11.77], [3.434, 2.932, 5.736], [7.068, 10.181, 10.11], [5.918, 7.465, 7.213], [4.088, 4.281, 7.835], [10.306, 6.548, 5.442], [3.697, 7.301, 13.95], [8.363, 1.619, 7.786], [0.286, 5.98, 8.58], [10.392, 3.064, 12.093], [2.669, 10.062, 6.286], [6.649, 5.664, 12.741], [9.507, 0.617, 8.408], [7.537, 9.067, 9.041], [5.611, 6.534, 8.506], [2.092, 7.518, 6.272], [8.942, 9.605, 8.513], [4.738, 3.371, 6.638], [8.039, 1.672, 11.772], [9.867, 1.401, 9.846], [7.131, 2.637, 8.176], [1.788, 3.089, 7.698], [7.0, 0.001, 16.869], [5.706, 2.26, 7.409], [6.842, 6.506, 6.276], [5.585, 5.31, 13.909], [3.904, 9.958, 13.283], [9.628, 1.757, 11.414], [3.912, 8.82, 14.468], [5.911, 6.494, 11.472], [3.218, 4.293, 12.558], [1.465, 9.883, 10.929], [8.966, 0.83, 15.011], [3.902, 9.636, 10.695], [4.082, 0.276, 11.882], [0.611, 6.87, 11.312], [1.808, 2.898, 6.06], [3.081, 8.616, 6.92], [2.649, 2.736, 17.944], [1.977, 8.94, 22.576], [8.304, 2.591, 17.344], [5.477, 8.938, 22.572], [0.202, 4.13, 17.074], [3.771, 1.352, 18.546], [4.189, 0.475, 16.69], [3.728, 2.541, 22.138], [7.158, 4.177, 12.223], [3.571, 6.464, 18.337], [0.153, 9.747, 16.602], [4.058, 8.407, 17.742], [3.73, 4.011, 20.747], [7.229, 4.009, 20.756], [8.719, 9.171, 17.407], [1.986, 6.498, 22.52], [0.75, 1.787, 15.564], [0.227, 4.013, 20.759], [7.227, 2.536, 22.142], [8.315, 8.594, 15.422], [5.5, 0.028, 18.892], [8.977, 6.496, 22.527], [2.07, 9.229, 17.319], [2.164, 3.979, 16.579], [2.721, 9.136, 15.491], [3.857, 3.228, 15.419], [2.269, 0.023, 18.808], [1.981, 3.689, 22.568], [7.231, 1.284, 20.556], [7.19, 10.236, 14.687], [3.736, 6.539, 20.562], [0.22, 1.287, 20.561], [10.354, 6.626, 16.275], [5.48, 5.128, 21.044], [0.225, 9.259, 20.762], [7.23, 6.537, 20.565], [6.747, 8.253, 17.812], [3.726, 9.259, 20.755], [8.975, 3.688, 22.576], [9.592, 2.935, 15.956], [0.106, 6.086, 18.195], [3.729, 7.79, 22.148], [3.683, 5.314, 14.206], [0.227, 7.792, 22.155], [8.977, 5.129, 21.052], [5.522, 2.408, 17.655], [5.478, 1.245, 22.508], [7.227, 7.789, 22.152], [3.726, 1.284, 20.556], [8.745, 0.065, 18.836], [7.229, 9.256, 20.757], [5.479, 6.495, 22.521], [8.712, 6.55, 15.159], [0.226, 2.541, 22.146], [9.434, 4.351, 14.467], [5.478, 10.372, 21.039], [0.229, 6.54, 20.57], [8.975, 8.94, 22.58], [1.976, 10.376, 21.044], [5.475, 3.687, 22.568], [7.307, 6.356, 18.398], [2.006, 5.2, 18.767], [7.889, 6.484, 13.338], [8.908, 5.185, 18.944], [1.976, 1.249, 22.512], [8.976, 10.376, 21.045], [7.234, 1.395, 18.431], [1.98, 5.129, 21.046], [5.414, 5.649, 18.798], [8.973, 1.246, 22.519], [7.353, 9.854, 12.786], [6.121, 1.464, 14.796], [4.982, 2.014, 15.957], [0.139, 0.192, 15.069], [5.466, 9.425, 17.26], [0.836, 9.672, 13.815], [0.664, 5.835, 12.557], [3.316, 5.644, 16.435], [1.608, 4.336, 14.556], [9.137, 7.615, 18.455], [7.548, 5.818, 16.488], [1.67, 7.577, 18.224], [5.394, 9.078, 15.31], [0.326, 4.304, 13.32]]}, "structure_after_r2SCAN": {"cell_angstrom": [10.5, 10.5, 28.0], "elements": "O Si O Si O O Si Si O Si O Si O O O O Si O O O O Si Si O O O Si O O O O O Si O O O O Si O O O O Si O O Si Si Si O O O Si O O Si O O O O O O Si Si O O O O O Si Si Si Si O O O O O Hf O Hf O Hf O O O O Hf O O O Hf O O O Hf Hf O O O O O Hf O O O Hf O O O O O Hf Hf Hf Hf Hf Hf O O Hf O O O O Hf Hf O Hf O O Hf O Hf O O O O Hf Hf Hf O O O O Ge Ge Ge O O O O O O O O Ge", "tags": "110001111000001110101000011001101010100010010100000011001001111111111100121211121111221212211211111221221222122112122122212212122222111122121211111111111111", "positions_angstrom": [[2.131, 7.326, 10.684], [6.506, 3.713, 10.687], [5.775, 4.204, 5.681], [0.482, 7.724, 6.324], [7.397, 4.171, 7.691], [2.521, 3.608, 10.071], [7.001, 0.302, 11.522], [0.495, 9.514, 12.17], [4.95, 3.369, 10.519], [7.151, 4.893, 6.244], [1.87, 5.605, 8.56], [2.647, 4.184, 8.57], [4.549, 8.046, 6.582], [10.038, 4.964, 7.556], [7.132, 2.555, 9.766], [7.135, 5.025, 9.961], [6.458, 6.47, 9.942], [0.224, 9.252, 5.78], [7.559, 7.664, 9.851], [6.677, 8.81, 7.695], [5.52, 0.834, 11.803], [1.114, 0.074, 6.233], [10.056, 5.0, 5.925], [2.691, 8.866, 8.486], [0.391, 0.531, 7.601], [9.873, 0.122, 12.043], [3.531, 3.099, 11.227], [0.072, 7.45, 7.9], [1.223, 1.496, 5.452], [10.319, 6.078, 10.118], [10.488, 7.975, 12.055], [8.544, 4.627, 5.42], [2.58, 8.815, 10.116], [0.797, 4.043, 5.444], [3.175, 1.531, 11.609], [3.434, 2.932, 5.736], [7.001, 10.233, 10.011], [5.918, 7.465, 7.213], [4.088, 4.281, 7.835], [10.306, 6.548, 5.442], [3.505, 7.122, 13.533], [8.363, 1.619, 7.786], [0.286, 5.98, 8.58], [10.465, 2.77, 12.025], [2.669, 10.062, 6.286], [6.455, 5.575, 12.719], [9.507, 0.617, 8.408], [7.537, 9.067, 9.041], [5.611, 6.534, 8.506], [2.092, 7.518, 6.272], [8.942, 9.605, 8.513], [4.738, 3.371, 6.638], [7.998, 1.575, 11.795], [9.87, 1.369, 9.817], [7.131, 2.637, 8.176], [1.788, 3.089, 7.698], [6.997, -0.635, 16.658], [5.706, 2.26, 7.409], [6.842, 6.506, 6.276], [5.478, 5.35, 13.986], [3.818, 9.852, 13.225], [9.571, 1.555, 11.382], [3.833, 8.552, 14.23], [5.765, 6.443, 11.448], [3.411, 4.078, 12.477], [1.484, 9.757, 10.902], [8.9, 0.586, 14.834], [3.95, 9.503, 10.67], [4.061, 0.169, 11.831], [0.723, 6.729, 11.304], [1.808, 2.898, 6.06], [3.081, 8.616, 6.92], [2.4, 2.003, 17.752], [1.903, 8.178, 22.294], [8.245, 2.077, 17.265], [5.403, 8.175, 22.289], [0.088, 3.932, 16.749], [3.649, 0.694, 18.278], [4.191, -0.133, 16.449], [3.654, 1.778, 21.856], [6.795, 4.035, 12.235], [3.526, 5.831, 18.103], [0.097, 9.481, 16.435], [3.984, 7.737, 17.413], [3.656, 3.248, 20.465], [7.155, 3.246, 20.474], [8.735, 8.459, 17.166], [1.912, 5.734, 22.238], [0.567, 1.721, 15.505], [0.153, 3.25, 20.477], [7.152, 1.773, 21.86], [8.313, 8.173, 15.135], [5.432, -0.71, 18.623], [8.902, 5.734, 22.245], [1.877, 8.517, 17.06], [2.062, 3.329, 16.386], [2.64, 8.653, 15.3], [3.72, 2.551, 15.338], [2.222, -0.724, 18.519], [1.907, 2.926, 22.285], [7.157, 0.521, 20.274], [7.202, 9.808, 14.51], [3.661, 5.776, 20.279], [0.145, 0.524, 20.279], [10.237, 6.726, 16.283], [5.406, 4.365, 20.762], [0.151, 8.496, 20.48], [7.156, 5.774, 20.283], [6.704, 7.533, 17.397], [3.652, 8.496, 20.473], [8.901, 2.925, 22.293], [9.292, 2.763, 15.817], [0.034, 5.59, 18.067], [3.654, 7.027, 21.866], [3.541, 5.212, 14.072], [0.153, 7.029, 21.873], [8.903, 4.366, 20.769], [5.441, 1.771, 17.541], [5.404, 0.482, 22.226], [7.153, 7.026, 21.87], [3.652, 0.521, 20.274], [8.696, -0.641, 18.589], [7.155, 8.493, 20.475], [5.404, 5.732, 22.239], [8.786, 6.137, 14.904], [0.152, 1.778, 21.864], [9.466, 4.198, 14.204], [5.404, 9.61, 20.756], [0.155, 5.776, 20.288], [8.901, 8.177, 22.298], [1.902, 9.613, 20.762], [5.4, 2.924, 22.286], [7.262, 5.679, 18.133], [1.965, 4.519, 18.49], [7.808, 6.288, 13.188], [8.858, 4.52, 18.696], [1.901, 0.486, 22.23], [8.901, 9.613, 20.763], [7.199, 0.713, 18.197], [1.906, 4.366, 20.763], [5.369, 4.978, 18.508], [8.899, 0.483, 22.236], [7.283, 9.622, 12.582], [6.181, 1.056, 14.709], [4.932, 1.435, 15.81], [0.081, 0.069, 15.035], [5.406, 8.781, 16.988], [0.953, 9.802, 13.725], [0.841, 5.573, 12.442], [3.232, 5.087, 16.194], [1.655, 4.012, 14.368], [8.954, 6.991, 18.44], [7.829, 5.094, 16.223], [1.67, 6.938, 18.181], [5.345, 8.607, 15.008], [0.403, 4.033, 13.16]]}, "run_times": ["melt and quench of 2 cells with the learned potential PET-MAD, 64 runs (156 atoms): 2,518 to 5,607 s each on 4 vCPUs (AMD EPYC, Intel Xeon).", "r²SCAN relaxation, 128 runs (156 atoms): 89 to 1,239 s each on 16 vCPUs (AMD EPYC, Intel Xeon).", "HSE06 single point, 3 runs (156 atoms): 444 to 1,556 s each on 16 vCPUs (AMD EPYC, Intel Xeon)."]}